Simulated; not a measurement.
{"formula": "ZrNbCr", "space_group": "Imma", "property": "relaxed structure and formation energy", "method": {"name": "r²SCAN", "program": "dft", "known_error": "On magnetic metals in our tests, it missed measured formation enthalpies by 0.08 eV per atom and volumes by 2% on average. Its competing phases and elements may have used any of our builds. Put on one zero, their energies agreed within 0.13 meV per atom in nine of ten, but about one magnetic run in fifty ended in another state."}, "notes": ["A learned potential took the relaxation's first steps, and DFT finished it. No distortion of lower symmetry was looked for, except any that an order of spins or orbitals brings, so the crystal may be unstable against one.", "The hull is built from a list of measured and predicted phases of these elements, in the same method. Most of those were relaxed by a learned potential and then loosely by DFT, which in a few left the potential's cell as it was.", "In our tests the cohesive energies of 22 transition metals missed by 0.4 eV per atom on average, and a compound carries its elements' errors in proportion.", "The states at the Fermi level are averaged over about 0.1 eV.", "The formation energy is relative to ω-Zr (lower in r²SCAN than its usual form), bcc Nb and antiferromagnetic bcc Cr.", "Our list of phases has no other structure of this formula, so none was compared.", "r²SCAN puts the magnetic metals Cr, Fe and Co too low in energy beside many of their compounds, so one that has been made can seem unstable, most of all where that element is among its competing phases. In our tests, the formation energies of CoSb, Co₂P, Zr₂Co, HfCo₂, FeGe, FeSi and Cr₃Si lay about 0.1 to 0.2 eV per atom above measured ones, but those of Pt's alloys with Cr or Fe (CrPt₃, FePt, FePt₃ and Fe₃Pt) lay about as far below.", "r²SCAN can give a metal moments that are too large, or that the real one lacks, and can choose the wrong order.", "r²SCAN's large moments on Cr made several metals' volumes over 5% too large in our tests."], "structure": {"cell": {"a": 5.35, "b": 5.454, "c": 7.579}, "sites": [["Zr", "4e", 0, 0.25, 0.6223], ["Nb", "4a", 0, 0, 0], ["Cr", "4c", 0.25, 0.25, 0.25]], "relaxed_in": "r²SCAN", "before_relaxation": {"source": "a calculated one from the Alexandria database", "space_group": "Imma", "cell": {"a": 5.235, "b": 5.527, "c": 7.384}, "sites": [["Zr", "4e", 0, 0.25, 0.6204], ["Nb", "4a", 0, 0, 0], ["Cr", "4c", 0.25, 0.25, 0.25]]}}, "values": {"formation_energy_eV_per_atom": 0.092, "energy_above_hull_meV_per_atom": 92, "cohesive_energy_eV_per_atom": 5.11, "band_gap_eV": 0.0, "states_at_fermi_level_per_eV_per_atom": 0.9, "unenhanced_sommerfeld_coefficient_mJ_per_K2_per_mol_of_atoms": 2.12, "density_g_per_cm3": 7.09, "volume_Å3_per_atom": 18.43, "magnetic_order": "antiferromagnetic", "kind_of_order_is_decided_in_this_method": true, "net_moment_μB_per_formula_unit": 0.0, "dimensions_of_bonding": 3, "is_polar": false, "nearest_neighbours_Å": {"Cr–Cr": 2.68, "Nb–Cr": 2.69, "Zr–Cr": 3.12}, "neighbours": {"Zr": "6 Cr (2 at 3.12 and 4 at 3.19 Å), 6 Nb (4 at 3.14 and 2 at 3.17 Å) and 4 Zr at 3.30 Å", "Nb": "4 Cr at 2.69 Å, 2 Nb at 2.73 Å and 6 Zr (4 at 3.14 and 2 at 3.17 Å) [icosahedron]", "Cr": "2 Cr at 2.68 Å, 4 Nb at 2.69 Å and 6 Zr (2 at 3.12 and 4 at 3.19 Å) [icosahedron]"}, "lowest_mixture_of_other_formulas": [{"formula": "Cr", "share_of_atoms": 0.333}, {"formula": "Nb", "share_of_atoms": 0.333}, {"formula": "Zr", "share_of_atoms": 0.333}], "energy_above_that_mixture_meV_per_atom": 92}, "run_times": {"relaxation_and_ground_state": ["The learned potential PET-OMat, first guess at the structure, which DFT may not use (6 atoms): 7 s on 4 vCPUs (AMD EPYC).", "r²SCAN single point, 7 runs (6 atoms): from 6 s (432 k-points, light settings) to 22 s (432 k-points, spin-polarised, light settings) on 4 vCPUs, summing to 1.8 min.", "r²SCAN single point, 18 runs (spin-polarised): from 7 s (12 atoms, 192 k-points, light settings) to 63 s (24 atoms, 225 k-points) on 16 vCPUs, summing to 6.2 min.", "r²SCAN relaxation, 7 runs (spin-polarised): from 7 s (6 atoms, 7×7×7 k-mesh, 2 steps) to 2.5 min (24 atoms, 100 k-points, 7 steps) on 16 vCPUs, summing to 6.0 min.", "r²SCAN single point, 4 runs (6 atoms, spin-polarised, light settings): from 18 s (400 k-points) to 68 s (8×8×8 k-mesh) on 4 vCPUs, summing to 2.1 min.", "r²SCAN single point with band energies (12 atoms, 392 k-points, bands at 172 k-points, spin-polarised): 55 s on 16 vCPUs (Intel Xeon).", "Together these used 3.7 vCPU-hours."]}}